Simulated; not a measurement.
{"material": "Pm-3m TmMg(100) on P4/mmm NbRu(111)", "family": "joints between two conductors", "design": {"substrate": "NbRu", "film": "TmMg", "fit": 1}, "method": "One abrupt interface between two stoichiometric slabs in vacuum, at 0 K, with the film strained to the substrate. Each crystal was relaxed beforehand in r²SCAN+rVV10 in VASP. The learned potential PET-MAD ranked its faces and endings, and with D3 chose the arrangement, and but for a ferromagnet set the film's thinning and inner displacements and each slab's far face, which DFT holds as they are. r²SCAN+rVV10 in our DFT code (PAW, 480 eV, dipole correction) relaxed up to 6 Å on each side of the interface, and the same atoms of each slab alone, for up to three pairs of endings. The values are those of the pair with the highest work of separation less what its two cuts cost in the potential.", "check_against_measurements": {"summary": "The works were compared with published values for 30 pairs. The 6 pairs of solid elements, whose values rest on estimated surface energies, were 0.27 J/m² off (root mean square), but the 24 of a metal on a carbide, nitride or boride, mostly measured as liquid drops and then raised by 28% (the median by which the solid metals' calculated surface energies exceed their liquids' measured surface tensions), were 1.3 J/m² too high on average, and their differences hardly beat predicting none (1.15 against 1.26 J/m²). The work functions of 41 faces, nearly all of elements, were 0.31 eV off, and 0.11 eV too low on average. Works between other compounds, and the distance, are unchecked. About a fifth of the library was added after this comparison: most of its magnets, ordered alloys and semimetals, every crystal of over 24 atoms, and those with Pr, Nd or a noble gas.", "properties": {"work of separation": {"bar": "missed, with an error in a change of 1.18 J/m², against a bar of 0.45 and 1.44 for predicting no change", "least_change_taken_as_resolved": "1.45 J/m²"}, "contact potential": {"bar": "missed, with an error in a change of 0.41 eV, against a bar of 0.30 and 0.82 for predicting no change", "least_change_taken_as_resolved": "0.45 eV"}}}, "known_limit": "Where our DFT code holds a lanthanide's 4f shell in the core, it uses pslibrary's PAW files with an added f projector. That projector was set by agreement with VASP, so a repeat in VASP isn't wholly independent. Where a line on other endings gives only their values, their warnings weren't printed. Such an ending may have a field, charge in its bands, next to no gap or rearranged atoms, as about half of those in a test of junctions did.", "warnings": ["The 4f electrons of Tm are held in the core, as for a trivalent atom.", "Nothing tests whether the two crystals would react, or whether this interface could be grown. Other faces, endings or oxygen contents can give very different values."], "substrate": {"formula": "NbRu", "space_group": "P4/mmm", "lattice_lengths_A": [3.039, 3.039, 3.399], "face": "(111)", "cells_in_the_ending": 1, "outer_planes_before_relaxing": "Ru, Nb at 0.9 Å, Ru at 1.8 Å, Nb at 2.7 Å", "bare_work_function_eV": 4.4}, "film": {"formula": "TmMg", "space_group": "Pm-3m", "lattice_lengths_A": [3.736, 3.736, 3.736], "face": "(100)", "cells_in_the_ending": 1, "outer_planes_before_relaxing": "Tm, Mg at 1.9 Å", "bare_work_function_eV": 3.13}, "fit": "5 cells of TmMg(100) on 4 of NbRu(111), with [02-1] along [11-2], in 69.1 Å² and 96 atoms; the film is strained by +2.9% and −3.7% in the plane and +1.1% along its normal", "values": {"work_of_separation_J_per_m2": 4.44, "shortest_distance_across_A": 2.6, "contact_potential_eV": -1.27}, "standard_errors": {}, "definitions": {"work_of_separation_J_per_m2": "The energy to part the interface into two relaxed slabs, with the film still strained.", "shortest_distance_across_A": "The shortest distance between an atom of the substrate and one of the film.", "contact_potential_eV": "The film's work function less the substrate's, on the bare faces that join."}, "search": ["the learned potential PET-MAD, with D3's dispersion, relaxed 32 placings of 4 pairs of endings, and has a work of separation of 4.18 J/m² for this one", "NbRu ends, before relaxing and in one cell of its face, in Ru, Nb at 0.9 Å, Ru at 1.8 Å, Nb at 2.7 Å", "TmMg ends, before relaxing and in one cell of its face, in Tm, Mg at 1.9 Å", "the potential has no spin, and was given Y in place of Tm"], "other_endings": ["in the same DFT with TmMg ending in Mg, Tm at 1.9 Å, which ranks 0.71 J/m² behind: contact potential −0.86 eV and work of separation 3.73 J/m²", "in the same DFT with NbRu ending in Nb, Ru at 0.9 Å, Nb at 1.8 Å, Ru at 2.7 Å, which ranks 1.30 J/m² behind: contact potential −0.14 eV and work of separation 3.14 J/m²"], "bonding": "shortest distance across 2.60 Å (Tm–Ru, the film's atom first); contacts within 1.17 times their covalent radii and 0.7 Å of both atoms' shortest: Tm–Ru 23.1 per nm² at 2.60–3.36 Å, Tm–Nb 14.5 per nm² at 3.00–3.39 Å", "structure": {"cell_A": [[0.0, 8.042, 0.0], [-8.595, 0.0, 0.0], [0.0, 0.0, 40.32]], "symbols": "Nb Ru Nb Ru Nb Ru Nb Ru Nb Ru Nb Ru Nb Ru Nb Ru Nb Ru Nb Ru Nb Ru Nb Ru Nb Ru Nb Ru Nb Ru Nb Ru Nb Ru Nb Ru Nb Ru Nb Ru Nb Ru Nb Ru Nb Ru Nb Ru Nb Ru Nb Ru Nb Ru Nb Ru Mg Tm Mg Tm Mg Tm Mg Tm Mg Tm Mg Tm Mg Tm Mg Tm Mg Tm Mg Tm Mg Tm Mg Tm Mg Tm Mg Tm Mg Tm Mg Tm Mg Tm Mg Tm Mg Tm Mg Tm", "substrate_atoms": 56, "positions_from_the_learned_potential_A": [[-2.14, 0.49, 6.67], [-2.14, 5.82, 7.48], [-4.29, 7.16, 8.11], [-4.29, 4.48, 9.16], [-2.15, 5.86, 10.1], [-4.3, 7.19, 10.93], [-4.3, 4.59, 11.92], [-2.15, 6.03, 12.83], [-4.29, 7.42, 13.65], [-4.31, 4.78, 14.68], [-2.15, 6.13, 15.51], [-4.31, 7.46, 16.37], [-4.33, 4.75, 17.41], [-2.15, 6.15, 18.08], [-8.58, 4.51, 6.67], [-8.59, 1.8, 7.48], [-2.14, 3.14, 8.11], [-2.14, 0.46, 9.16], [-8.59, 1.84, 10.1], [-2.15, 3.17, 10.93], [-2.15, 0.57, 11.92], [-0.0, 2.01, 12.83], [-2.15, 3.39, 13.66], [-2.16, 0.78, 14.71], [-0.01, 2.06, 15.53], [-2.17, 3.44, 16.39], [-2.16, 0.71, 17.49], [-0.06, 2.02, 18.07], [-6.44, 0.49, 6.67], [-6.44, 5.82, 7.48], [-8.59, 7.16, 8.11], [-8.59, 4.48, 9.16], [-6.44, 5.86, 10.1], [-8.59, 7.19, 10.93], [-0.0, 4.59, 11.92], [-6.45, 6.03, 12.83], [-0.01, 7.42, 13.65], [-0.01, 4.76, 14.68], [-6.46, 6.11, 15.49], [-8.59, 7.45, 16.37], [-0.04, 4.67, 17.41], [-6.43, 5.97, 18.02], [-4.29, 4.51, 6.67], [-4.29, 1.8, 7.48], [-6.44, 3.14, 8.11], [-6.44, 0.46, 9.16], [-4.29, 1.84, 10.1], [-6.44, 3.17, 10.93], [-6.45, 0.57, 11.92], [-4.3, 2.01, 12.83], [-6.45, 3.39, 13.65], [-6.44, 0.77, 14.69], [-4.3, 2.08, 15.56], [-6.45, 3.38, 16.37], [-6.47, 0.68, 17.49], [-4.29, 2.02, 18.15], [-2.04, 6.92, 33.65], [-4.62, 7.72, 31.64], [-2.04, 6.92, 29.67], [-4.63, 7.72, 27.74], [-2.05, 6.92, 25.86], [-4.58, 7.71, 23.89], [-2.15, 6.62, 21.93], [-4.41, 7.41, 19.58], [-7.2, 0.49, 33.65], [-1.19, 1.29, 31.64], [-7.2, 0.49, 29.67], [-1.19, 1.29, 27.74], [-7.2, 0.49, 25.86], [-1.22, 1.27, 23.85], [-7.0, 0.67, 21.92], [-1.35, 1.22, 20.47], [-0.32, 3.7, 33.65], [-2.9, 4.51, 31.64], [-0.33, 3.7, 29.67], [-2.91, 4.51, 27.74], [-0.33, 3.7, 25.86], [-2.91, 4.37, 23.87], [-0.14, 3.83, 21.99], [-2.46, 4.0, 19.68], [-5.48, 5.31, 33.65], [-8.06, 6.11, 31.64], [-5.48, 5.31, 29.67], [-8.06, 6.12, 27.74], [-5.49, 5.31, 25.86], [-8.06, 6.23, 23.86], [-5.5, 5.29, 21.89], [-8.28, 6.75, 19.7], [-3.76, 2.09, 33.65], [-6.34, 2.9, 31.64], [-3.76, 2.09, 29.67], [-6.35, 2.9, 27.74], [-3.77, 2.09, 25.86], [-6.36, 2.94, 23.99], [-4.14, 2.08, 21.75], [-6.49, 3.25, 19.53]], "relaxed_positions_A": [[-2.14, 0.49, 6.67], [-2.14, 5.82, 7.48], [-4.29, 7.16, 8.11], [-4.29, 4.48, 9.16], [-2.15, 5.86, 10.1], [-4.3, 7.19, 10.93], [-4.3, 4.59, 11.92], [-2.15, 6.03, 12.83], [-4.26, 7.56, 13.72], [-4.29, 4.98, 14.71], [-2.15, 6.36, 15.48], [-4.3, 7.69, 16.43], [-4.32, 4.93, 17.39], [-2.14, 6.33, 18.08], [-8.58, 4.51, 6.67], [-8.59, 1.8, 7.48], [-2.14, 3.14, 8.11], [-2.14, 0.46, 9.16], [-8.59, 1.84, 10.1], [-2.15, 3.17, 10.93], [-2.15, 0.57, 11.92], [0.0, 2.01, 12.83], [-2.14, 3.53, 13.73], [-2.15, 1.04, 14.77], [0.03, 2.27, 15.53], [-2.16, 3.66, 16.43], [-2.14, 0.91, 17.46], [-0.06, 2.22, 18.12], [-6.44, 0.49, 6.67], [-6.44, 5.82, 7.48], [-8.59, 7.16, 8.11], [-8.59, 4.48, 9.16], [-6.44, 5.86, 10.1], [-8.59, 7.19, 10.93], [0.0, 4.59, 11.92], [-6.45, 6.03, 12.83], [-0.03, 7.55, 13.72], [-0.01, 4.97, 14.71], [-6.45, 6.31, 15.48], [-8.57, 7.67, 16.43], [-0.03, 4.86, 17.38], [-6.41, 6.19, 18.02], [-4.29, 4.51, 6.67], [-4.29, 1.8, 7.48], [-6.44, 3.14, 8.11], [-6.44, 0.46, 9.16], [-4.29, 1.84, 10.1], [-6.44, 3.17, 10.93], [-6.45, 0.57, 11.92], [-4.3, 2.01, 12.83], [-6.45, 3.52, 13.71], [-6.43, 0.94, 14.71], [-4.32, 2.28, 15.55], [-6.44, 3.6, 16.43], [-6.47, 0.85, 17.49], [-4.28, 2.23, 18.16], [-2.04, 7.05, 33.35], [-4.62, 7.85, 31.34], [-2.04, 7.05, 29.37], [-4.62, 7.85, 27.44], [-2.05, 7.05, 25.55], [-4.57, 7.86, 23.69], [-2.14, 6.74, 21.76], [-4.37, 7.58, 19.5], [-7.2, 0.62, 33.35], [-1.18, 1.42, 31.34], [-7.2, 0.62, 29.37], [-1.19, 1.42, 27.44], [-7.2, 0.62, 25.55], [-1.23, 1.39, 23.67], [-7.0, 0.82, 21.73], [-1.36, 1.38, 20.4], [-0.32, 3.83, 33.35], [-2.9, 4.64, 31.34], [-0.32, 3.83, 29.37], [-2.9, 4.64, 27.44], [-0.33, 3.83, 25.55], [-2.92, 4.48, 23.65], [-0.15, 3.96, 21.84], [-2.43, 4.12, 19.58], [-5.48, 5.44, 33.35], [-8.06, 6.24, 31.34], [-5.48, 5.44, 29.37], [-8.06, 6.24, 27.44], [-5.48, 5.44, 25.55], [-8.06, 6.38, 23.64], [-5.52, 5.47, 21.74], [-8.33, 6.9, 19.62], [-3.76, 2.22, 33.35], [-6.34, 3.03, 31.34], [-3.76, 2.22, 29.37], [-6.34, 3.03, 27.44], [-3.76, 2.22, 25.55], [-6.35, 3.07, 23.8], [-4.18, 2.23, 21.55], [-6.49, 3.46, 19.44]], "largest_force_eV_per_A": 0.059}, "run_times": ["structure search with the learned potential PET-MAD and D3 (96 atoms): 207 s on 16 vCPUs (AMD EPYC).", "r²SCAN+rVV10 relaxation of a slab in our DFT code, 7 runs (40 to 96 atoms): 29 to 328 s each on 16 vCPUs (AMD EPYC, Intel Xeon).", "r²SCAN+rVV10 single point of a slab in our DFT code, 7 runs (40 to 96 atoms): 23 to 517 s each on 16 vCPUs (AMD EPYC, Intel Xeon)."]}